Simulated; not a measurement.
{"formula": "Sc2MgRh4Zn", "space_group": "R-3m", "property": "plasma frequency and Fermi velocity", "method": {"name": "r²SCAN", "program": "The DFT code and BoltzTraP2 26.3.1", "known_error": "In our tests on 28 metals, its plasma frequencies missed the measured ones by 13% in the median and were mostly too high, most of all in the magnets Fe and FeSn, at 1.7 and 2.6 times the measured."}, "notes": ["BoltzTraP2 interpolated the bands from 1248 irreducible k-points. The sums over the Fermi surface are at 300 K, without spin–orbit coupling. The plasma frequency is Drude's, unscreened. All electrons are taken to have one mean free path λ, which isn't calculated. Correlations that make electrons heavier are left out."], "structure": {"cell": {"a": 4.41, "c": 21.625}, "sites": [["Sc", "6c", 0, 0, 0.2482], ["Mg", "3a", 0, 0, 0], ["Rh", "6c", 0, 0, 0.1261], ["Rh", "6c", 0, 0, 0.3763], ["Zn", "3b", 0, 0, 0.5]], "relaxed_in": "r²SCAN", "starting_structure": "a calculated one from the Alexandria database"}, "values": {"plasma_frequency_eV": 5.15, "rms_fermi_velocity_1e5_m_per_s": 6.19, "resistivity_times_mean_free_path_1e-16_ohm_m2": 11.9, "lowest_plasma_frequency_eV": 5.11, "highest_plasma_frequency_eV": 5.18, "resistivity_times_mean_free_path_along_best_axis_1e-16_ohm_m2": 11.7, "resistivity_times_mean_free_path_along_worst_axis_1e-16_ohm_m2": 12.1}, "ground_state": {"method": "r²SCAN", "program": "dft", "energy_above_hull_meV_per_atom": 3, "magnetic_order": "none"}, "notes_on_the_results": {"notes": ["The plasma frequency is 5.18 eV in the ab plane and 5.11 along c, with a root mean square of 5.15. On their own k-mesh, these sums have 0.40 states per eV and atom at the Fermi level.", "The resistivity times λ is 11.7 × 10⁻¹⁶ Ω m² in the ab plane and 12.1 along c, with a harmonic mean of 11.9."]}, "run_times": {"this_property": ["r²SCAN single point with band energies, 2 runs (8 atoms, 392 k-points): 18 s (bands at 88 k-points) and 25 s (bands at 169 k-points) on 4 vCPUs (AMD EPYC).", "r²SCAN single point with band energies, 5 runs (8 atoms, 392 k-points): from 9 s (bands at 320 k-points) to 20 s (bands at 1,248 k-points) on 16 vCPUs (AMD EPYC), summing to 60 s.", "BoltzTraP2, band interpolation and Boltzmann transport, 4 runs (8 atoms, 3 bands): from 5 s (88 irreducible k-points) to 12 s (1,248 irreducible k-points) on 4 vCPUs (Intel Xeon), summing to 30 s.", "Together these used 21 vCPU-minutes."]}}